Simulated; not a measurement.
{"property": "migration barrier of a dopant or an impurity", "host": "Y3Al5O12", "host_structure": "garnet", "guest": "La", "defect": "interstitial La", "charge": 3, "unpaired_electrons": 0, "choice_of_charge": "Only this charge was tried. It needn't be the stable one at a given Fermi level.", "definition": "The highest point of the lowest path that was found on which the guest can travel without end in at least one direction, counted from the defect's lowest form (a form is a relaxed local minimum), at a fixed charge and spin. As for diffusion in equilibrium, the path needn't pass through that form, though a guest that starts there has to get out of it first. The guest may take a host atom's site while that atom stays beside it (within 3.3 Å for the lowest form, unless the path has a lower one, and about 4.7 Å on the way, or 0.3 Å more in the larger cell). It leaves out the energy to form the defect, and any trapping at others.", "method": "Plane-wave PAW DFT in our DFT code, on the host's r²SCAN lattice, with the supercell fixed and all atoms free. Forms were relaxed from many starts and joined by climbing-image elastic bands, in r²SCAN at 420 eV, in 80 sites with one mean-value k-point. The search then went on from its low forms and hops in 320 sites with the Γ point. In all it took 227 relaxations and 174 bands in r²SCAN. r²SCAN's barrier is from single points on the deciding structures, at 520 eV with one mean-value k-point. HSE06's adds to each of those the change from r²SCAN to HSE06 in the 80-site cell, where both relaxed the forms and the bands. HSE06 had no search of its own. The barrier has no spin polarisation. Single points at 420 eV, with the searches' k-points, then tested the lowest form and the highest saddle against r²SCAN's triplet and, if that lay under 2.5 eV above, against a start with opposite spins. Warnings about magnetism can come from those. A charged cell has a uniform background, and no correction, which would nearly cancel in a barrier. There is no zero-point, thermal, spin–orbit or added dispersion term.", "known_errors": "Against measured barriers of interstitials, r²SCAN missed 13 in covalent semiconductors, mostly silicon, by 0.11 eV on average (at worst 0.75 too low); 5 of H, Li and He in TiO₂, SnO₂ and In₂O₃ by 0.42 eV on average (at worst 1.15 too low); and 10 loosely measured ones, most in nitrides, by 0.43 eV on average (at worst 1.15 too low). HSE06 did about as well. None was of a halogen or in HfO₂, ZrO₂ or Al₂O₃, and a measured barrier can include trapping or be along a harder direction. The search can miss a lower form or path. A second one, with other random starts and twice the effort, moved 3 of 97 barriers by over 0.1 eV. VASP, on the same structures, came within 0.02 eV of 18 r²SCAN barriers of closed-shell defects in hosts with a gap, on average, and 0.11 at worst.", "doubts": ["Some of these results are doubtful; see the notes after them."], "migration_barrier_eV": {"r2SCAN": 1.79, "HSE06": 1.76}, "r2SCAN_barrier_is_for_travel": "in all three dimensions", "directions": {"about": "These are r²SCAN's as relaxed, and those by extent count from form A. Directions and planes are in the conventional cell, and stand for their equivalents, which together may span more dimensions than one path does. All but the lowest had a lighter search, and so are upper bounds.", "r2SCAN_barriers_by_extent_of_travel_eV": {"in all three dimensions": 1.79}, "if_it_never_rests_on_a_host_site": {"r2SCAN_barrier_eV": 1.0, "from_a_form_whose_r2SCAN_energy_is_eV": 0.79, "which_is": "La between the sites, with a displaced Al atom 2.8 Å from it. Nearest to the guest are 5 O at 2.08 to 2.55 Å."}}, "path": {"about": "Structures and energies here are r²SCAN's as relaxed, before the final single points, and energies count from form A. A letter stands for all of a form's copies by symmetry, and a hop may be taken either way. Up to five of the lowest forms are listed, with those on the path. Other atoms than those named may lie well off their sites.", "forms": {"A": {"r2SCAN_energy_eV": 0.0, "is": "La on a site of Y, with a displaced Y atom 3.2 Å from it. Nearest to the guest are 7 O at 2.33 to 2.60 Å and 1 O at 2.86 Å."}, "B": {"r2SCAN_energy_eV": 0.13, "is": "La on a site of Y, with a displaced Y atom 3.2 Å from it. Nearest to the guest are 8 O at 2.31 to 2.54 Å."}, "C": {"r2SCAN_energy_eV": 0.68, "is": "La 0.3 Å from a site of Al, with a displaced Al atom 3.2 Å from it. Nearest to the guest are 6 O at 2.23 to 2.41 Å."}, "D": {"r2SCAN_energy_eV": 0.7, "is": "La on a site of Y, with a displaced Y atom 3.1 Å from it. Nearest to the guest are 8 O at 2.34 to 2.68 Å."}, "E": {"r2SCAN_energy_eV": 0.73, "is": "La 0.3 Å from a site of Al, with a displaced Al atom 3.1 Å from it. Nearest to the guest are 6 O at 2.24 to 2.41 Å."}, "F": {"r2SCAN_energy_eV": 0.79, "is": "La between the sites, with a displaced Al atom 2.8 Å from it. Nearest to the guest are 5 O at 2.08 to 2.55 Å."}, "G": {"r2SCAN_energy_eV": 1.06, "is": "La between the sites. Nearest to the guest are 6 O at 2.14 to 2.51 Å."}, "H": {"r2SCAN_energy_eV": 1.28, "is": "La between the sites, with a displaced Al atom 2.9 Å from it. Nearest to the guest are 4 O at 2.10 to 2.36 Å."}, "I": {"r2SCAN_energy_eV": 1.36, "is": "La between the sites, with a displaced Al atom 2.9 Å from it. Nearest to the guest are 2 O at 2.11 to 2.14 Å and 3 O at 2.41 to 2.53 Å."}}, "hops": [{"hop": 1, "between": ["F", "H"], "largest_moves": "Al by 1.4 Å", "r2SCAN_energies_along_it_eV": [0.79, 1.07, 1.46, 1.79, 1.63, 1.38, 1.28], "is_the_highest": true}, {"hop": 2, "between": ["H", "I"], "largest_moves": "La by 1.2 Å", "r2SCAN_energies_along_it_eV": [1.28, 1.39, 1.55, 1.43, 1.36]}, {"hop": 3, "between": ["F", "I"], "largest_moves": "Al by 1.5 Å", "r2SCAN_energies_along_it_eV": [0.79, 1.28, 1.78, 1.48, 1.36]}, {"hop": 4, "between": ["F", "G"], "largest_moves": "Al by 1.0 Å and La by 0.5 Å", "r2SCAN_energies_along_it_eV": [0.79, 0.94, 1.2, 1.12, 1.06]}, {"hop": 5, "between": ["F", "G"], "largest_moves": "Al by 1.3 Å and La by 1.0 Å", "r2SCAN_energies_along_it_eV": [0.79, 0.91, 1.2, 1.06, 1.1, 1.06]}], "a_sequence_of_hops_that_repeats": [1, 2, 3, 1, 2, 3, 4, 5], "at_the_highest_saddle": "Nearest to the guest are 4 O at 2.10 to 2.38 Å.", "r2SCAN_top_of_the_lowest_path_found_that_passes_through_A_as_relaxed_eV": 2.26}, "r2SCAN_as_relaxed_by_sites_in_the_supercell_eV": {"80": 1.69, "320": 1.79, "80, for the larger cell's form and saddle": 2.13}, "structures": {"about": "The cells are the host's r²SCAN ones. The atoms are those within 4.5 Å of the guest, in Å from it, as r²SCAN relaxed them. The saddle needn't lie beside the lowest form.", "space_group": "Ia-3d (230)", "conventional_cell_ang": [[12.009, 0.0, 0.0], [0.0, 12.009, 0.0], [0.0, 0.0, 12.009]], "supercell_ang": [[12.009, 12.009, 0.0], [12.009, -12.009, 0.0], [-12.009, 0.0, -12.009]], "lowest_form": ["La 0.00 0.00 0.00", "O -1.10 -0.76 1.90", "O -2.34 0.25 -0.36", "O 1.37 0.52 1.88", "O -0.21 2.41 0.21", "O 0.85 1.11 -1.98", "O -0.31 -1.33 -2.08", "O 0.65 -2.52 0.03", "O 2.82 -0.38 -0.27", "Al 0.14 -0.11 3.00", "Al 0.02 0.06 -3.14", "Y 2.07 -1.36 -2.04", "Al -2.92 -0.12 1.47", "Al 0.16 2.98 -1.58", "Al 3.14 -0.02 1.53", "Al -1.36 2.94 1.45", "Al -2.89 1.41 -1.59", "O -2.46 1.67 2.01", "O -1.61 2.49 -2.16", "Y -1.36 -3.15 1.43", "Y 1.66 2.98 1.47", "Y -2.95 -1.62 -1.59", "Al 0.02 -3.37 -1.66", "Al 1.68 -3.10 1.37", "O -3.22 -1.90 0.83", "Y 3.22 1.58 -1.53", "O 2.84 -1.88 1.99", "O -1.68 -3.46 -0.98", "O 1.94 3.33 -0.98", "O 3.51 1.76 0.88", "O -0.47 1.11 4.09", "O 1.41 -0.61 -4.08", "O 0.77 -1.32 4.09", "O -0.23 3.51 2.66", "O 1.76 -3.28 -2.46", "O -3.46 0.26 -2.80", "O -1.12 0.56 -4.29"], "highest_saddle": ["La 0.00 0.00 0.00", "O 0.55 0.35 2.00", "O -1.64 0.76 -1.28", "O -0.64 -1.88 -1.14", "O 0.95 2.00 -0.86", "O 2.65 -0.14 -0.12", "O -1.93 -1.19 1.41", "Al 2.28 0.96 -1.47", "O 1.60 -2.16 1.07", "Al -1.99 -2.11 -0.02", "O 1.47 -0.23 -2.52", "Al 2.26 -0.50 1.95", "Al -0.94 2.53 -1.46", "O -1.14 2.89 0.47", "Y -0.99 -0.57 -3.00", "Y 0.69 2.61 1.97", "Y 2.28 -2.09 -1.42", "Y -0.89 -0.57 3.34", "O -0.52 1.88 -3.20", "O -1.30 1.89 2.99", "Al -2.35 2.42 1.69", "O -3.47 1.17 1.09", "O 2.69 1.28 2.43", "Al 0.53 -3.42 1.71", "O -0.83 -3.75 0.53", "O 1.67 -1.00 3.62", "O -3.96 -1.12 -0.14", "Al -0.85 -3.71 -1.60", "Y -3.85 0.95 -1.37", "Al -3.82 -0.59 1.73", "O -0.52 -2.97 3.05", "O -3.30 -0.96 -2.69", "O -2.76 -3.25 -1.06", "O -2.71 2.90 -1.98", "O 0.93 -3.91 -1.90", "O 3.42 2.12 -2.00"]}, "notes_on_the_results": {"doubts": ["r²SCAN's barrier changed by -0.34 eV from the smaller supercell to the larger, so it may not be converged in the cell's size.", "In r²SCAN a form with the displaced host atom further from the guest, or the host further rearranged, lies up to 0.4 eV below the lowest compact form. It isn't the zero here, so the barrier may be too low by that much, or the defect may break up before it travels."]}, "warnings_in_any_run_including_those_set_aside": {"cutoff_below_recommended": "The cutoff of 420 eV is below the recommended 500 eV.", "changed_orbitals": "An atom's p, d or f electrons moved to other orbitals or atoms between two SCF runs.", "neb_end_point": "The first end point is at least 0.263 eV higher than another geometry on the same side of the energy maximum, so the barrier from this end point is underestimated.", "lost_moment": "An atom or the cell lost its initial magnetic moment."}, "run_times": ["a first look at one charge, with several r²SCAN relaxations side by side, in our DFT code (81 atoms): 163 s on 16 vCPUs (AMD EPYC).", "a stretch of the search, which is many r²SCAN relaxations and elastic bands, in our DFT code, 4 runs (81 to 321 atoms): 2,674 to 6,274 s each on 16 vCPUs (AMD EPYC).", "r²SCAN single point, in our DFT code, 2 runs (81 atoms): 13 to 18 s each on 16 vCPUs (AMD EPYC).", "r²SCAN single point, at the higher cutoff and on the finer mesh, in our DFT code, 6 runs (321 atoms): 82 to 104 s each on 16 vCPUs (AMD EPYC).", "relaxations in r²SCAN and then in HSE06, in our DFT code, 2 runs (81 atoms): 54 to 59 s each on 16 vCPUs (AMD EPYC).", "elastic bands in r²SCAN and then in HSE06, with their ends' relaxations, in our DFT code, 4 runs (81 atoms): 215 to 348 s each on 16 vCPUs (AMD EPYC).", "HSE06 single point, in our DFT code (81 atoms): 58 s on 16 vCPUs (Intel Xeon).", "r²SCAN single points that test a closed shell against spin-polarised states, in our DFT code, 3 runs (81 to 321 atoms): 44 to 221 s each on 16 vCPUs (AMD EPYC, Intel Xeon)."]}